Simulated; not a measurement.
{"formula": "MnPtGa", "space_group": "P-62m", "property": "optical response and colour of a metal", "method": {"name": "r²SCAN", "program": "dft", "known_error": "In our tests on 21 metals, its reflectance near 633 nm missed the measured one by 4 percentage points in the median, but by 19 to 28 in copper, TiN and AuAl₂, and in an earlier test by 38 in VN."}, "notes": ["The spectrum is that of independent particles, without local fields or spin–orbit coupling. The free electrons' damping isn't calculated, but taken as 0.1 eV. The transitions between bands are smeared by 0.1 eV, and their lifetimes, which would smooth peaks and dips, are left out.", "A reflectance is a flat surface's at normal incidence, and the colour is that of its mirror reflection in daylight. They and ε are means over polarisations. The film is free-standing and has that mean ε, and the sunlight is AM1.5G. The sphere is far smaller than the wavelength, and a value for a range is a mean over photon energy. The dip is the lowest clear local minimum from 390 to 750 nm, and its place is only rough.", "These are the figures of the magnetic order that is given, and can change much with that order. The plasma energy and colour can be far off if the moments are false.", "The lowest plasmon is taken as the first energy at which ε₁ rises through zero with an ε₂ under 2, or under 5 if that zero is sharp. The strongest peak of energy loss can lie far higher. Over 8 eV ε₁ often grazes zero, so the plasmon can be many eV wide, and another zero could have counted. Its energy hasn't been tested against measurement.", "The remaining notes are on the crystal's structure and ground state.", "r²SCAN can give a metal moments that are too large, or that the real one lacks, and can choose the wrong order.", "r²SCAN's large moments on Mn made several metals' volumes over 5% too large in our tests."], "values": {"unscreened_plasma_energy_of_free_electrons_eV": 4.18, "least_unscreened_plasma_energy_over_polarisations_eV": 4.07, "polarisation_of_plasmon_and_onset": "none, as they are those of the mean ε", "lowest_plasmon_eV": 14.34, "interband_onset_eV": null, "reflectance_percent": {"450 nm": 48, "550 nm": 50, "633 nm": 47, "650 nm": 48}, "permittivity_at_633_nm": {"ε1": 3.8, "ε2": 16}, "dip_in_reflectance": {"wavelength_nm": 740, "reflectance_percent": 47}, "interband_ε2": {"0.5 eV": 68, "0.75 eV": 64, "1 eV": 30, "1.25 eV": 18, "1.5 eV": 15, "2 eV": 16, "3 eV": 13, "5 eV": 9.0}, "colour_CIELAB": {"L*": 76, "a*": -3, "b*": 1, "C*": 4}, "sunlight_absorbed_by_an_opaque_piece_percent": 43, "daylight_through_a_10_nm_film_percent": 25, "width_of_hyperbolic_range_eV": 0.0, "absorption_of_a_small_sphere_in_water_um2_per_um3": {"400 to 700 nm": 16, "700 to 1350 nm": 7.2}, "mean_interband_ε2_from_800_to_2500_nm": 38}, "structure": {"cell": {"a": 7.267, "c": 2.976}, "sites": [["Mn", "3f", 0.3774, 0, 0], ["Pt", "1a", 0, 0, 0], ["Pt", "2d", "1/3", "2/3", 0.5], ["Ga", "3g", 0.7063, 0, 0.5]], "relaxed_in": "r²SCAN", "starting_structure": "a calculated one from the Alexandria database"}, "ground_state": {"method": "r²SCAN", "program": "dft", "energy_above_hull_meV_per_atom": 27, "magnetic_order": "ferromagnetic"}, "notes_on_the_results": {"notes": ["The free electrons' plasma energy is 4.18 eV (4.2 across c and 4.1 along c). The mean ε₁ first rises through zero at 1.59 eV, but with an ε₂ of 15 that is too damped to count as a plasmon. The lowest zero that is sharp, or has little loss, is the plasmon at 14.34 eV.", "Up to 8 eV, the mean ε₂ of the transitions between bands has a local peak of 19 at 2.2 eV. It is already over 1 at 0.3 eV, the lowest energy that is looked at, so no onset is given. A clear window, in which it stays under 1 just above the plasmon, is looked for only where the plasmon lies under 5 eV.", "At 633 nm, by axis, ε is 6.5 + 16i across c and −1.6 + 16i along c. Depending on the polarisation, it reflects 45% across c and 52% along c, a contrast of 7 points.", "The absorption of a small sphere of it in water has no strong, clear peak between 0.5 and 5 eV, but rises to 52 μm² per μm³ by 5 eV. The sphere's plasmon needs ε₁ near −3.5 and a small ε₂.", "From 1.54 eV to 2.09 eV, ε₁ is negative for one polarisation and positive for another, and that is the widest of several such stretches. But to count as hyperbolic it has to be larger in size than ε₂ in both, and no such range is 0.05 eV wide. Within that stretch it comes nearest at 1.84 eV, where ε is 5.6 + 15i across c and −2.8 + 18i along c.", "The remaining notes are on the crystal's structure and ground state.", "The crystal lies 27 meV per atom above another structure of this formula, a measured one (COD 1523336) in space group P6_3/mmc."]}, "run_times": {"this_property": ["r²SCAN single point with independent-particle optics (9 atoms, 882 k-points, 149 bands, k·p interpolation between the k-points, spin-polarised): 3.0 min on 4 vCPUs (AMD EPYC)."]}}